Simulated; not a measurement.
{"series": "Capture at the (+3/+2) level of defects on a site of Ga in wurtzite GaN", "what_changes": "the atom that is put in", "about": "These values are gathered from the members' own records, and the series may have further members that aren't given here. A pair of members is compared in the methods that have both. The methods disagree on it if two put it in opposite orders, each by more than any stated margin, and it's otherwise too close to tell if one is within that margin. Signs are counted likewise. A percentage is null where the mean size is within the margin. Agreement between methods doesn't show that they're right.", "quantities": [{"quantity": "the level above the valence band, in eV", "methods_and_checks": ["DFT, in supercells of 120 to 224 sites, with the screened hybrid HSE06, r²SCAN with 1/ε∞ of exact exchange (DD-r²SCAN), the middle-range hybrid HISS and plain r²SCAN. Each has its own band edges and its own curves, along the line between the two charges' minima. A small v is a vacancy. HSE06's levels passed their lab check, missing 55 measured ones, mostly in Si, Ge and GaN, by 0.13 eV on average (10% of the gap), while HISS's and r²SCAN's failed it. HSE06's differences within a host missed by 0.14 eV, nearly their own mean size, its only three in oxides were about 0.4 eV too shallow, and no gate oxide or silicon nitride was checked."], "members": [{"member": "N_Ga", "note": "It's outside the gap in r²SCAN.", "HSE06": 0.29, "DD-r²SCAN": 0.6, "HISS": 0.74, "r²SCAN": -0.17}, {"member": "Mo_Ga", "HSE06": 0.85, "DD-r²SCAN": 1.01, "HISS": 0.97, "r²SCAN": 0.46}, {"member": "W_Ga", "DD-r²SCAN": 1.64, "HISS": 1.69, "r²SCAN": 1.02}, {"member": "Re_Ga", "HSE06": 0.47, "DD-r²SCAN": 0.58, "HISS": 0.62, "r²SCAN": 0.05}, {"member": "Os_Ga", "HSE06": 0.39, "DD-r²SCAN": 0.65, "HISS": 0.57, "r²SCAN": 0.06}]}, {"quantity": "the mean of the two charges' relaxation energies, in eV", "methods_and_checks": ["DFT, in supercells of 120 to 224 sites, with the screened hybrid HSE06, r²SCAN with 1/ε∞ of exact exchange (DD-r²SCAN), the middle-range hybrid HISS and plain r²SCAN. Each has its own band edges and its own curves, along the line between the two charges' minima. A small v is a vacancy. These missed their lab check: 20 in HSE06, mostly in GaN, were too large by 0.17 eV on average (53% of their mean), as an offset and not a factor, though changes within a host were good to 28%."], "members": [{"member": "N_Ga", "note": "r²SCAN's rests on an extended curve.", "HSE06": 0.69, "DD-r²SCAN": 0.71, "HISS": 0.77, "r²SCAN": 0.59}, {"member": "Mo_Ga", "HSE06": 0.63, "DD-r²SCAN": 0.65, "HISS": 0.72}, {"member": "W_Ga", "HSE06": 0.65, "DD-r²SCAN": 0.67, "HISS": 0.73, "r²SCAN": 0.59}, {"member": "Re_Ga", "HSE06": 0.61, "DD-r²SCAN": 0.63, "HISS": 0.7, "r²SCAN": 0.54}, {"member": "Os_Ga", "HSE06": 0.54, "DD-r²SCAN": 0.56, "HISS": 0.62, "r²SCAN": 0.47}]}, {"quantity": "the classical barrier to capturing an electron, in eV, where the level is in the gap and the curves give one under 2.5", "methods_and_checks": ["DFT, in supercells of 120 to 224 sites, with the screened hybrid HSE06, r²SCAN with 1/ε∞ of exact exchange (DD-r²SCAN), the middle-range hybrid HISS and plain r²SCAN. Each has its own band edges and its own curves, along the line between the two charges' minima. A small v is a vacancy. These missed their lab check: half of 16 in HSE06 were 0.12 to 2.3 eV where the measured activation energy is under 0.09, so a high one doesn't show that the real capture is slow."], "members": [{"member": "N_Ga", "note": "DD-r²SCAN's rests on an extended curve."}, {"member": "Mo_Ga", "note": "HSE06's, DD-r²SCAN's, HISS's and r²SCAN's rest on an extended curve."}, {"member": "W_Ga", "note": "HSE06's, DD-r²SCAN's, HISS's and r²SCAN's rest on an extended curve."}, {"member": "Re_Ga"}, {"member": "Os_Ga", "note": "HSE06's is over 2.5. r²SCAN's rests on an extended curve."}]}, {"quantity": "the classical barrier to capturing a hole, in eV, where the level is in the gap and the curves give one under 2.5", "methods_and_checks": ["DFT, in supercells of 120 to 224 sites, with the screened hybrid HSE06, r²SCAN with 1/ε∞ of exact exchange (DD-r²SCAN), the middle-range hybrid HISS and plain r²SCAN. Each has its own band edges and its own curves, along the line between the two charges' minima. A small v is a vacancy. These missed their lab check: half of 16 in HSE06 were 0.12 to 2.3 eV where the measured activation energy is under 0.09, so a high one doesn't show that the real capture is slow."], "members": [{"member": "N_Ga", "HSE06": 0.06, "DD-r²SCAN": 0.0, "HISS": 0.0}, {"member": "Mo_Ga", "HSE06": 0.02, "DD-r²SCAN": 0.06, "HISS": 0.02, "r²SCAN": 0.0}, {"member": "W_Ga", "r²SCAN": 0.08}, {"member": "Re_Ga", "HSE06": 0.01, "DD-r²SCAN": 0.0, "HISS": 0.0}, {"member": "Os_Ga", "HSE06": 0.01, "DD-r²SCAN": 0.0, "HISS": 0.0, "r²SCAN": 0.09}]}]}